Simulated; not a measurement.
{"formula": "NiAgBi2", "space_group": "P-3m1", "property": "Bader charges", "method": {"name": "r²SCAN, with Bader's analysis of the density", "program": "our DFT code", "known_error": "In our tests on over 100 crystals, our DFT code's and VASP's mean charges of an element differed by 0.01 e in the median, and by about 0.3 e at most, in perchlorates, where our DFT code's match a calculation with all the electrons."}, "notes": ["A Bader charge is not an oxidation state: in a salt it's usually smaller, and in an alloy it also counts how the atoms share the space.", "Our own script averages the atoms' charges, and gives any maximum of the density on a bond between two like atoms of a non-metal or metalloid to those atoms.", "Electrons between the atoms, as in an electride, count as an atom's unless the density has a maximum there.", "The values leave out spin–orbit coupling."], "values": {"mean_charges_e": {"Ni": -0.21, "Ag": -0.1, "Bi": 0.15}, "mean_basin_volumes_Å3": {"Ni": 14.4, "Ag": 21.0, "Bi": 27.4}}, "structure": {"cell": {"a": 4.301, "c": 5.634}, "sites": [["Ni", "1a", 0, 0, 0], ["Ag", "1b", 0, 0, 0.5], ["Bi", "2d", "1/3", "2/3", 0.2038]], "relaxed_in": "r²SCAN", "starting_structure": "a calculated one, made by putting other elements into a structure from the Materials Project or the Crystallography Open Database and relaxing it with the learned potential PET-OMat"}, "ground_state": {"method": "r²SCAN", "program": "our DFT code", "energy_above_hull_meV_per_atom": 46, "magnetic_order": "none"}, "run_times": {"this_property": ["Our DFT code, r²SCAN single point with Bader charges (4 atoms, 2,916 k-points): 32 s on 4 vCPUs (AMD EPYC)."]}}